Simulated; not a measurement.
{"formula": "Fr2MoBr6", "space_group": "Fm-3m", "property": "effective masses", "method": {"name": "r²SCAN+U+rVV10 without spin–orbit coupling or phonons, as the bare bands' conductivity masses, averaged over each edge's carriers at 300 K", "program": "The DFT code and BoltzTraP2 26.3.1"}, "notes": ["The distance to the next band is the least at one k-point, among the states within 0.1 eV of the edge.", "The masses are averaged over magnetic domains.", "A density-of-states mass is that of one band with both spins which would hold as many carriers.", "Spin–orbit coupling on its heavy atoms can change the masses markedly.", "The moments are held in their order, which a real crystal may have lost at 300 K. Another order, even of nearly the same energy, can halve or double a heavy mass.", "These masses can depend strongly on the U, and with the same U two codes differed by a quarter in one of our tests. Real carriers in such a crystal may hop as small polarons, which are left out.", "The remaining notes are on the crystal's structure and ground state.", "Nearly all the compounds of Fr from which the hull is built are copies of like elements' compounds, so a missing competing phase is likelier than usual.", "r²SCAN+U+rVV10 can choose the wrong magnetic order, or give one to a crystal that really has none."], "caution": "Some of these results are doubtful; see the notes after them.", "values": {"electron_mass_mₑ": 4.8, "electron_density_of_states_mass_mₑ": 3.6, "effective_density_of_conduction_states_at_300_K_per_cm3": 1.7e+20, "conduction_bottom_at": "L", "distance_to_the_next_conduction_band_of_its_spin_eV": 2.02, "distance_to_the_conduction_bottom_of_the_other_spin_eV": 1.37, "hole_mass_mₑ": 3.3, "hole_density_of_states_mass_mₑ": 4.1, "effective_density_of_valence_states_at_300_K_per_cm3": 2e+20, "valence_top_at": "X", "distance_to_the_next_valence_band_of_its_spin_eV": 0.09, "distance_to_the_valence_top_of_the_other_spin_eV": 0.13}, "structure": {"cell": {"a": 10.79}, "sites": [["Fr", "8c", 0.25, 0.25, 0.25], ["Mo", "4a", 0, 0, 0], ["Br", "24e", 0.2377, 0, 0]], "relaxed_in": "r²SCAN+U+rVV10 (U = 2.7 eV on Mo)", "starting_structure": "a guess, made by putting other elements into another crystal's structure, with its cell estimated from like compounds, by learned potentials and a fit to DFT's volumes"}, "ground_state": {"method": "r²SCAN+U+rVV10", "program": "dft", "energy_above_hull_meV_per_atom": 1, "magnetic_order": "ferromagnetic", "kind_of_order_is_decided_in_this_method": false}, "notes_on_the_results": {"notes": ["HSE06 puts the conduction bottom at Γ, so the electrons' masses may differ from these.", "The remaining notes are on the crystal's structure and ground state.", "The magnetic order is undecided, since the lowest states are too close to rank with confidence. The spins lie 7.6 Å or more apart and hardly couple, so they would be paramagnetic at all but the lowest temperatures.", "The gap depends on the order: in r²SCAN+U+rVV10 and on the same k-points, another state, with opposed spins and no net moment, has a gap that is 0.16 eV wider.", "The gap in r²SCAN+U+rVV10 may be too narrow, but a U on Mo or W can also open a gap in a crystal that is really a metal."], "on_the_method": {"known_error": "We have no test on magnets or on bands as narrow as its electrons' and holes', whose masses depend strongly on the functional and the U, and whose real carriers often hop as small polarons."}}, "run_times": {"this_property": ["r²SCAN+U+rVV10 single point with band energies, 5 runs (9 atoms, 128 k-points, spin-polarised): from 12 s (bands at 32 k-points) to 70 s (bands at 320 k-points) on 16 vCPUs, summing to 2.8 min.", "r²SCAN+U+rVV10 single point with band energies (9 atoms, 128 k-points, bands at 1 k-point, spin-polarised): 80 s on 4 vCPUs (Intel Xeon).", "BoltzTraP2, band interpolation and Boltzmann transport (9 atoms, 15 bands, 318 irreducible k-points): 12 s on 4 vCPUs (AMD EPYC).", "Together these used 51 vCPU-minutes."]}}